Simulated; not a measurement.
{"formula": "MnGa2S4", "space_group": "I-4", "property": "magnetocrystalline anisotropy and orbital moments", "method": {"name": "r²SCAN with spin–orbit coupling, in the projected form, by second variation", "program": "dft", "known_error": "On insulators with first-row d³ or high-spin d⁵ ions in our tests, it missed the measured anisotropy by up to 0.35 meV per magnetic atom. On eight of those in the DFT code, second variation missed by up to 0.13 meV, which was half of that crystal's measured value, and gave the wrong sign for one with a tiny anisotropy. r²SCAN has no unique form for spins that can tilt. On 60 random magnets with small cells, in the DFT code but with older PAW data and coarser k-meshes, the spin–orbit part in its multicollinear form, which we trust less, differed from the projected form's by a median of 21%, and had the other sign for 6. In the projected form, second variation came within 10% of self-consistent runs for 56 of the 58 of those that had both."}, "notes": ["These values belong to the calculated collinear order, which may well not be the real one, and another order would have others.", "In the calculated order, spins are opposed in half of the Mn–Mn pairs at 5.46 Å and in half at 6.43 Å. The real crystal's pattern can be another.", "The anisotropy is for 0 K, and includes the dipolar energy. We haven't tested the orbital moments against measurements.", "The remaining notes are on the crystal's structure and ground state.", "r²SCAN can choose the wrong magnetic order, or give one to a crystal that really has none."], "caution": "The crystal's structure or ground state is in some doubt; see the notes after the results.", "structure": {"cell": {"a": 5.458, "c": 10.278}, "sites": [["Mn", "2a", 0, 0, 0], ["Ga", "2b", 0, 0, 0.5], ["Ga", "2c", 0, 0.5, 0.25], ["S", "8g", 0.2393, 0.24, 0.369]], "relaxed_in": "r²SCAN", "starting_structure": "a calculated one from the Materials Project"}, "values": {"anisotropy_constant_MJ_per_m3": 0.0051, "anisotropy_energy_meV_per_magnetic_atom": 0.0049, "easy_axis": "[−0.06 0.64 1]", "hard_axis": "[0.01 1 −0.18]", "direction_is_clear_of_the_known_error": false, "orbital_moments_μB": {"spins along [−0.06 0.64 1]": {"Mn": 0.005}, "spins along [1 0 0.02]": {"Mn": 0.004}}}, "ground_state": {"method": "r²SCAN", "program": "dft", "energy_above_hull_meV_per_atom": 0, "magnetic_order": "antiferromagnetic"}, "notes_on_the_results": {"notes": ["Spin–orbit coupling is added to the collinear state by second variation. In r²SCAN the spin moments within atomic spheres are Mn ±4.21 μB. Without spin–orbit coupling, and on a rough k-mesh, the gap is about 2.5 eV.", "The easiest direction comes out as [−0.06 0.64 1]. Spins along [1 0 0.02] cost 0.0049 meV per magnetic atom more, and along [0.01 1 −0.18], the hardest, 0.0507. The barrier between the first two is K = 0.0051 MJ/m³. K is less than semilocal functionals usually miss by in an insulator, so which direction is easier isn't settled. The order has less symmetry than the crystal, and this is for the domain whose spins are reversed by the shortest step along b and kept by that along a.", "In meV per magnetic atom, the energy along [1 0 0.02] less that along [−0.06 0.64 1] is made of +0.0147 from spin–orbit coupling in second variation and −0.0097 from the dipolar fields between the atoms (without a sample's shape). Half the change in each element's spin–orbit energy is Mn +0.0051, Ga +0.0015, S +0.0079. That splits what two elements cause together equally between them, and would add up to the first part if second order were exact.", "Orbital moments are means over a site's atoms, projected on orthogonalised (Löwdin) atomic orbitals, in second variation, and positive where parallel to the atom's spin.", "The dipolar part is summed over the spin density of the run without spin–orbit coupling. It leaves out each atom's field on itself, taking an atom to be all the points that lie nearest to it. With touching spheres as the atoms, it would be −0.0077 meV per magnetic atom, in place of −0.0097.", "In its projected form, r²SCAN sees the spin density only along the direction that is being tested, so a tilt of the spins away from that direction has no exchange field.", "The finest k-mesh has 256 points, with a smearing of 0.05 eV. The directions are compared by their free energies at that smearing. The PAW data and the cutoff, of 528 eV, are the defaults of the DFT code.", "The remaining notes are on the crystal's structure and ground state.", "Without a U, the gap in r²SCAN of a compound with moments on an open d shell can be several times too narrow."]}, "run_times": {"this_property": ["r²SCAN single point (14 atoms, 32 k-points, spin-polarised): 31 s on 4 vCPUs (Intel Xeon).", "NumPy and SciPy, dipolar sum over the spin density: 12 s on 4 vCPUs (Intel Xeon).", "r²SCAN single point with force-theorem magnetic anisotropy, continued from the converged state, 2 runs (14 atoms, 32 k-points, spin-polarised): 98 s and 6.7 min (256-point k-mesh for the non-self-consistent bands) on 4 vCPUs (Intel Xeon).", "Together these used 36 vCPU-minutes."]}}